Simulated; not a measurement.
{"formula": "Sr2O(CN2)", "space_group": "R-3m", "property": "elastic stiffness", "method": {"name": "r²SCAN, from the stresses under strains of about 1% with the atoms relaxed, at 0 K", "program": "dft", "known_error": "In our tests of r²SCAN on semiconductors and insulators without moments, the bulk modulus was typically 6% from the measured one (167 crystals), and the shear modulus 4%, mostly too high (57)."}, "notes": ["The constants are the independent ones, in Voigt's notation, with x along a and y in the plane of a and b.", "The first three moduli are a polycrystal's, as Hill's means of Reuss's and Voigt's bounds, and they give the sound speeds and the Debye temperature. The hydrostatic bulk modulus is a single crystal's, in the limit of zero pressure. The minimum conductivity is Cahill's estimate of what vibrations alone would carry in the same solid fully disordered, at high temperature, and isn't the crystal's.", "An elastically stable crystal can still have unstable vibrations.", "The remaining notes are on the crystal's structure and ground state.", "The gap in r²SCAN is typically 20 to 30% too narrow, by our tests."], "caution": "Some of these results are doubtful; see the notes after them.", "structure": {"cell": {"a": 3.806, "c": 24.217}, "sites": [["Sr", "6c", 0, 0, 0.2268], ["C", "3a", 0, 0, 0], ["O", "3b", 0, 0, 0.5], ["N", "6c", 0, 0, 0.0507]], "relaxed_in": "r²SCAN", "starting_structure": "a calculated one, made by putting other elements into a structure from the Materials Project or the Crystallography Open Database and relaxing it with the learned potential PET-OMat"}, "values": {"bulk_modulus_GPa": 74.9, "shear_modulus_GPa": 17.7, "young_modulus_GPa": 49.3, "poisson_ratio": 0.39, "elastically_stable": true, "elastic_constants_GPa": {"C11": 108, "C12": 47.9, "C13": 53.5, "C33": 162, "C44": 6.3, "C14": 2.0}, "density_g_per_cm3": 3.79, "hydrostatic_bulk_modulus_GPa": 73.4, "bulk_modulus_bounds_GPa": [73.4, 76.4], "shear_modulus_bounds_GPa": [12.1, 23.4], "universal_anisotropy_index": 4.7, "bulk_over_shear_modulus": 4.23, "young_moduli_along_x_y_z_GPa": [79.0, 79.0, 125], "linear_compressibilities_along_x_y_z_per_TPa": [5.56, 5.56, 2.5], "longitudinal_sound_speed_km_per_s": 5.1, "transverse_sound_speed_km_per_s": 2.16, "mean_sound_speed_km_per_s": 2.44, "debye_temperature_K": 284, "minimum_lattice_thermal_conductivity_W_per_m_K": 0.8}, "ground_state": {"method": "r²SCAN", "program": "dft", "energy_above_hull_meV_per_atom": 27, "magnetic_order": "none"}, "notes_on_the_results": {"notes": ["The crystal is so anisotropic that its polycrystal's shear modulus, and what follows from that, is only a rough guide."]}, "run_times": {"this_property": ["r²SCAN relaxation in a fixed cell for the elastic constants (6 atoms, 242 k-points, 3 steps): 5 s on 16 vCPUs (AMD EPYC).", "r²SCAN relaxation in a fixed cell for the elastic constants, 4 runs (6 atoms, 242 k-points): from 5 s (1 step) to 17 s (4 steps) on 4 vCPUs (Intel Xeon), summing to 44 s.", "Together these used 4.3 vCPU-minutes."]}}